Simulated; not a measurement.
{"series": "CH3C(O)CHCHCHC*, on the clean faces of conductors", "what_changes": "the face", "about": "These values are gathered from the members' own records, and the series may have further members that aren't given here. A pair of members is compared in the methods that have both. The methods disagree on it if two put it in opposite orders, each by more than any stated margin, and it's otherwise too close to tell if one is within that margin. Signs are counted likewise. A percentage is null where the mean size is within the margin. Agreement between methods doesn't show that they're right.", "quantities": [{"quantity": "the energy of 6 CH4(g) + H2O(g) → CH3C(O)CHCHCHC* + 10 H2(g), in eV", "methods_and_checks": ["Plane-wave PAW DFT. rev-vdW-DF2 made the structures and vibrations, from starts that learned potentials proposed, and r²SCAN+rVV10, optB88-vdW and RPBE are single points on those structures. optB88-vdW is close kin to rev-vdW-DF2, so their agreement shows little, and RPBE has no dispersion, so it binds large fragments too weakly. A star marks what is adsorbed. Each fragment is alone in its cell on a clean face, where a film that grows is crowded and rough. Energies are electronic, with no zero-point energy unless they say so. Against 9 binding energies of H, O and small molecules on Ru, Rh and Ir, derived from measurements, the mean absolute error was 0.33 eV (29% of the mean size) in rev-vdW-DF2, 0.49 (43%) in r²SCAN+rVV10, 0.33 (29%) in optB88-vdW and 0.29 (25%) in RPBE. In rev-vdW-DF2, all of them were too strong. RPBE's error is mostly that of NH₃ and two alkanes, which it binds too weakly or not at all. In rev-vdW-DF2, 7 differences between them of over 0.2 eV (0.61 on average) were 25% off, and 100% had the right sign. So rev-vdW-DF2 missed our pass mark (0.2 eV and 25%, with differences under 50% off and 85% right in sign). Trends between faces are barely tested. No measured case had a halogen, a precursor or a large ligand, or was on Mo or a compound."], "members": [{"member": "Rh(211)", "rev-vdW-DF2": 4.49, "r²SCAN+rVV10": 5.0, "optB88-vdW": 4.51, "RPBE": 6.94}, {"member": "Ru(0001)", "rev-vdW-DF2": 4.53, "r²SCAN+rVV10": 5.01, "optB88-vdW": 4.6, "RPBE": 7.2}], "agreement": {"margin": 0.05, "all methods but RPBE": {"on_each_member's_sign": {"agree": 2, "disagree": 0}, "on_each_pair's_order": {"agree": 0, "disagree": 0, "too_close_to_tell": 1}}, "all methods": {"on_each_member's_sign": {"agree": 2, "disagree": 0}, "on_each_pair's_order": {"agree": 0, "disagree": 0, "too_close_to_tell": 1}}, "r²SCAN+rVV10 against rev-vdW-DF2": {"on_each_member's_sign": {"agree": 2, "disagree": 0}, "on_each_pair's_order": {"agree": 0, "disagree": 0, "too_close_to_tell": 1}, "mean_difference": 0.495, "mean_absolute_difference_as_percent_of_the_mean_size": 11.0, "mean_absolute_difference_in_changes_between_members_as_percent_of_their_mean_size": null}, "optB88-vdW against rev-vdW-DF2": {"on_each_member's_sign": {"agree": 2, "disagree": 0}, "on_each_pair's_order": {"agree": 0, "disagree": 0, "too_close_to_tell": 1}, "mean_difference": 0.045, "mean_absolute_difference_as_percent_of_the_mean_size": 1.0, "mean_absolute_difference_in_changes_between_members_as_percent_of_their_mean_size": null}, "RPBE against rev-vdW-DF2": {"on_each_member's_sign": {"agree": 2, "disagree": 0}, "on_each_pair's_order": {"agree": 0, "disagree": 0, "too_close_to_tell": 1}, "mean_difference": 2.56, "mean_absolute_difference_as_percent_of_the_mean_size": 56.8, "mean_absolute_difference_in_changes_between_members_as_percent_of_their_mean_size": null}}}]}